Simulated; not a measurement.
{"material": "amorphous SiO₂/largely crystalline HfO₂ with an oxide layer of 75% Zr and 25% Al", "family": "dipole layers between amorphous silica and largely crystalline hafnia", "design": {"dopant": "Zr", "codopant": "Al", "share": 25}, "added_cations_1e14_per_cm2": {"Al": 1.81, "Zr": 5.44}, "method": "Learned potentials made this structure. NEP89 quenched the two films, and PET-MAD relaxed them, and then, with every mass set to 25 u, melted the middle of the stack at 5000 K, held it at 3200 K for 4.5 ps, cooled it to 1400 K in 9 ps and then to 100 K, and relaxed it. r²SCAN at 500 eV (PAW, Γ point, dipole correction) then relaxed it for up to 12 steps, towards 0.12 eV/Å. Atoms tagged 0 stayed where the potentials put them, and those tagged 2 moved as one body. The undoped stacks' and crystalline oxides' values were calculated beforehand in the DFT code, with the same PAW files. A threshold shift is the vacuum step of a blank, which is the same stack with a layer of HfO₂, less this stack's.", "check_against_measurements": "This method missed its check: for six elements, differences between mean shifts were 0.32 V off, where 0.25 was allowed and predicting no change gives 0.44. That supports a large change's direction, and not its size. The other quantities are unchecked. Measured with Al alone, in other stacks: +40 mV for each 10¹⁴/cm² (Suarez-Segovia et al., IEEE Electron Device Letters), and +0.12 V for 0.56 nm of its oxide (Zheng et al., IEEE Transactions on Electron Devices, 2022). No measured shift was compared for Zr.", "limits": "There is no silicon channel, gate metal or fixed charge, and the layer was put at the interface by hand. The potentials have no explicit long-range electrostatics. PET-MAD's energies favour large dipoles more than r²SCAN's do, so it probably exaggerates differences between layers. The slab's free faces can set its gap. The melt's height is fixed by an assumed volume for each oxide, which the added thickness mostly repeats.", "note": "This is one small glass. Its step scatters from glass to glass by 0.6 to 1.2 V, depending on the layer, so only the mean of many is a prediction. A state's shares are as the DFT code divides it among the atoms, and another division would give other shares.", "zero_of_the_shifts": "The blank only adds HfO₂ to HfO₂, which should shift nothing, yet its vacuum step lies 0.26 ± 0.05 V from that of the stack with no layer, for an unknown cause. So the zero of these shifts is unsure by about that much, and those from the blank were mostly more negative than the measured ones. This layer's mean shift is negative from the blank and positive from the stack with no layer, so the calculation doesn't show which way it moves a threshold.", "threshold_shift_of_all_cells_V": {"mean": -0.049, "standard_error": 0.066, "cells": 128, "mean_from_the_stack_with_no_layer": 0.216}, "r2SCAN": {"vacuum_step_hafnia_less_silica_eV": -0.502, "slab_gap_eV": 4.184, "highest_filled_state_shares": {"Si": 0.01, "O": 0.96, "Hf": 0.01, "Zr": 0.01, "Al": 0.0}, "lowest_empty_state_shares": {"Si": 0.0, "O": 0.38, "Hf": 0.44, "Zr": 0.18, "Al": 0.0}, "threshold_shift_V": 0.105, "largest_force_left_eV_per_angstrom": 0.163, "dopants": {"Al": {"effective_coordination_number": 4.39, "oxygen_bond_angstrom": 1.813, "share_of_its_oxygens_on_Si": 0.56, "share_of_its_oxygens_on_Hf": 0.44}, "Zr": {"effective_coordination_number": 5.21, "oxygen_bond_angstrom": 2.081, "share_of_its_oxygens_on_Si": 0.34, "share_of_its_oxygens_on_Hf": 0.69}}, "Si_O_Si_bridges": 40, "oxygens_on_one_Si": 16, "O_O_bonds": 0}, "structure_from_the_learned_potentials": {"cell_angstrom": [10.5, 10.5, 30.0], "elements": "Si O O Si Si Si Si O O Si Si O Si O O O O O O Si O O Si O O O O Si O Si O Si O O O O O O Si O O O Si O Si O Si Si O Si O Si Si O O Si O O O O O O O Si O Si O O O O O O O O O O Hf O O O O O O Hf Hf O Hf Hf Hf Hf O Hf O O Hf Hf Hf O O O O O O Hf Hf O O O O O O O Hf O O Hf O O O O O Hf O Hf O O O O O O O Hf O Hf O Hf Hf O O O Hf O Hf Hf O Zr Zr O O O O O O O O O Zr Zr Al Al O O O O O Zr Zr", "tags": "11100111110010101000110110011010100010101011100001110010100110110111010111121121121111111211121121112122112111212211122121112212122112112111221111111111111111111111111", "positions_angstrom": [[9.671, 9.836, 13.732], [1.492, 1.728, 12.134], [5.692, 8.501, 11.58], [3.596, 3.694, 6.641], [5.059, 10.08, 8.461], [7.347, 3.881, 12.547], [2.144, 6.383, 12.32], [9.382, 8.281, 14.248], [9.049, 9.985, 12.203], [5.126, 7.609, 15.287], [6.963, 6.134, 8.229], [6.933, 4.547, 8.519], [9.459, 9.176, 10.814], [4.485, 0.013, 5.251], [7.131, 2.526, 13.51], [4.47, 0.942, 7.765], [3.745, 0.174, 12.264], [0.477, 1.61, 7.908], [4.698, 9.013, 7.313], [1.615, 8.083, 7.1], [3.385, 5.47, 12.857], [10.197, 5.74, 9.383], [4.222, 6.594, 6.594], [0.254, 4.014, 11.461], [7.566, 3.679, 10.944], [10.227, 4.294, 7.25], [6.672, 10.283, 8.628], [5.218, 10.054, 11.458], [4.099, 3.41, 15.235], [5.058, 1.201, 6.248], [8.623, 4.632, 13.21], [3.952, 9.093, 5.85], [10.086, 10.26, 9.762], [4.401, 7.62, 5.314], [2.312, 8.982, 5.891], [0.42, 6.954, 7.028], [0.857, 6.149, 13.264], [8.428, 6.353, 7.526], [4.296, 3.145, 9.63], [5.656, 6.439, 7.337], [10.176, 7.877, 11.457], [4.059, 3.789, 8.189], [3.064, 1.684, 11.811], [3.295, 2.01, 10.242], [7.139, 3.23, 9.432], [4.502, 2.638, 5.797], [7.608, 0.792, 7.729], [0.862, 3.185, 7.725], [8.03, 2.126, 8.6], [6.961, 7.729, 10.9], [0.86, 6.634, 17.528], [0.805, 4.863, 10.206], [9.959, 5.845, 7.767], [2.048, 3.235, 6.625], [8.025, 8.754, 10.233], [10.395, 0.1, 8.162], [6.566, 6.855, 9.61], [1.39, 3.783, 9.152], [3.802, 5.15, 5.993], [4.528, 10.0, 9.965], [3.868, 2.82, 12.654], [8.996, 0.065, 7.3], [0.255, 3.086, 14.006], [4.368, 4.346, 12.28], [0.916, 9.347, 7.901], [0.157, 2.681, 12.422], [5.744, 2.446, 9.632], [4.578, 8.621, 14.152], [6.688, 1.162, 6.413], [1.878, 5.92, 10.781], [2.917, 7.122, 7.509], [7.651, 6.838, 12.035], [3.782, 7.687, 21.301], [1.718, 3.418, 19.892], [9.388, 9.607, 19.598], [6.802, 0.343, 24.749], [2.448, 2.814, 16.061], [8.678, 2.082, 16.959], [8.731, 6.12, 23.109], [9.784, 3.221, 19.628], [9.015, 4.7, 17.668], [9.996, 4.079, 22.368], [6.496, 6.104, 18.452], [7.991, 3.101, 18.622], [7.583, 6.071, 16.771], [7.414, 4.372, 15.559], [2.958, 6.616, 16.872], [5.446, 6.878, 19.962], [0.201, 2.487, 21.308], [5.329, 5.92, 23.619], [9.258, 7.557, 20.998], [5.634, 2.496, 21.875], [5.162, 8.897, 19.169], [3.642, 9.511, 23.577], [6.723, 10.21, 19.845], [10.392, 6.014, 21.866], [7.668, 7.698, 22.403], [2.832, 10.029, 18.033], [3.389, 2.294, 17.759], [4.587, 8.398, 16.641], [6.714, 4.921, 24.593], [6.46, 3.257, 20.08], [0.434, 7.621, 22.873], [5.562, 9.962, 23.559], [3.096, 8.685, 19.648], [6.852, 8.368, 20.71], [7.475, 2.786, 22.659], [6.213, 6.197, 21.8], [3.958, 2.425, 20.576], [4.262, 5.006, 20.033], [2.053, 2.583, 22.494], [1.152, 8.449, 20.111], [2.806, 0.655, 22.321], [6.127, 7.99, 23.729], [7.257, 9.92, 17.768], [10.471, 7.616, 15.902], [3.476, 10.44, 20.615], [6.447, 0.375, 21.942], [4.687, 4.207, 22.596], [5.877, 4.571, 12.843], [3.575, 6.651, 24.121], [2.974, 4.198, 21.458], [2.598, 4.685, 17.383], [9.134, 0.321, 17.854], [8.61, 9.377, 23.02], [9.954, 0.911, 22.464], [2.336, 0.82, 15.582], [8.966, 2.507, 24.698], [3.565, 7.001, 18.696], [1.902, 5.746, 22.086], [4.522, 1.397, 23.145], [0.587, 4.484, 18.371], [0.005, 9.494, 16.832], [8.244, 1.036, 23.579], [0.559, 3.574, 16.501], [10.301, 9.459, 21.677], [8.368, 4.162, 23.794], [8.124, 1.226, 19.434], [1.122, 0.795, 20.666], [5.342, 0.933, 18.92], [2.525, 7.778, 22.877], [1.52, 9.71, 22.625], [2.496, 1.262, 19.268], [9.414, 3.859, 15.323], [8.672, 0.411, 14.375], [2.695, 9.275, 13.814], [10.036, 7.677, 19.074], [6.693, 7.273, 15.442], [9.556, 5.901, 15.268], [6.421, 0.487, 11.935], [9.272, 1.975, 12.105], [4.357, 4.4, 10.662], [1.969, 8.05, 15.538], [4.287, 6.219, 15.466], [2.515, 7.956, 12.435], [5.649, 0.979, 15.808], [5.967, 2.87, 15.36], [4.795, 3.431, 18.861], [7.935, 1.01, 12.786], [1.521, 10.444, 16.86], [0.799, 1.126, 18.0], [0.764, 9.943, 13.809], [6.188, 3.337, 17.454], [8.916, 7.518, 17.351], [0.071, 5.815, 19.835], [9.398, 6.595, 12.953], [5.259, 10.224, 17.262]]}, "structure_after_r2SCAN": {"cell_angstrom": [10.5, 10.5, 30.0], "elements": "Si O O Si Si Si Si O O Si Si O Si O O O O O O Si O O Si O O O O Si O Si O Si O O O O O O Si O O O Si O Si O Si Si O Si O Si Si O O Si O O O O O O O Si O Si O O O O O O O O O O Hf O O O O O O Hf Hf O Hf Hf Hf Hf O Hf O O Hf Hf Hf O O O O O O Hf Hf O O O O O O O Hf O O Hf O O O O O Hf O Hf O O O O O O O Hf O Hf O Hf Hf O O O Hf O Hf Hf O Zr Zr O O O O O O O O O Zr Zr Al Al O O O O O Zr Zr", "tags": "11100111110010101000110110011010100010101011100001110010100110110111010111121121121111111211121121112122112111212211122121112212122112112111221111111111111111111111111", "positions_angstrom": [[9.64, 9.924, 13.678], [1.621, 1.766, 12.212], [5.816, 8.577, 11.551], [3.596, 3.694, 6.641], [5.059, 10.08, 8.461], [7.464, 3.994, 12.492], [2.23, 6.576, 12.246], [9.351, 8.384, 14.142], [9.044, 10.108, 12.154], [5.291, 8.027, 15.1], [6.963, 6.134, 8.229], [6.933, 4.547, 8.519], [9.495, 9.263, 10.8], [4.485, 0.013, 5.251], [7.203, 2.676, 13.46], [4.47, 0.942, 7.765], [3.861, 0.33, 12.21], [0.477, 1.61, 7.908], [4.698, 9.013, 7.313], [1.615, 8.083, 7.1], [3.499, 5.668, 12.746], [10.204, 5.728, 9.392], [4.222, 6.594, 6.594], [0.429, 4.063, 11.524], [7.675, 3.717, 10.906], [10.227, 4.294, 7.25], [6.672, 10.283, 8.628], [5.304, 10.123, 11.451], [3.954, 3.74, 15.024], [5.058, 1.201, 6.248], [8.787, 4.689, 13.132], [3.952, 9.093, 5.85], [10.121, 10.347, 9.764], [4.401, 7.62, 5.314], [2.312, 8.982, 5.891], [0.42, 6.954, 7.028], [0.987, 6.351, 13.265], [8.428, 6.353, 7.526], [4.349, 3.218, 9.63], [5.656, 6.439, 7.337], [10.252, 8.004, 11.452], [4.059, 3.789, 8.189], [3.17, 1.802, 11.788], [3.304, 2.124, 10.219], [7.17, 3.243, 9.429], [4.502, 2.638, 5.797], [7.608, 0.792, 7.729], [0.862, 3.185, 7.725], [8.03, 2.126, 8.6], [7.043, 7.768, 10.856], [1.046, 6.872, 17.265], [0.862, 4.896, 10.204], [9.959, 5.845, 7.767], [2.048, 3.235, 6.625], [8.11, 8.774, 10.169], [10.395, 0.1, 8.162], [6.591, 6.884, 9.595], [1.39, 3.783, 9.152], [3.802, 5.15, 5.993], [4.559, 10.02, 9.977], [3.972, 2.975, 12.574], [8.996, 0.065, 7.3], [0.494, 3.145, 14.1], [4.453, 4.51, 12.204], [0.916, 9.347, 7.901], [0.307, 2.745, 12.503], [5.774, 2.478, 9.679], [4.66, 8.958, 13.943], [6.688, 1.162, 6.413], [1.897, 6.014, 10.742], [2.917, 7.122, 7.509], [7.74, 6.848, 11.965], [3.925, 8.197, 21.086], [1.756, 3.875, 19.662], [9.376, 10.069, 19.305], [6.91, 0.834, 24.489], [2.342, 2.935, 15.704], [8.793, 2.54, 16.614], [8.839, 6.61, 22.848], [9.787, 3.704, 19.425], [9.078, 5.03, 17.399], [10.104, 4.57, 22.107], [6.548, 6.487, 18.173], [7.964, 3.542, 18.4], [7.659, 6.457, 16.49], [7.458, 4.738, 15.345], [3.165, 6.951, 16.731], [5.578, 7.324, 19.717], [0.288, 2.971, 21.069], [5.437, 6.411, 23.358], [9.4, 8.093, 20.757], [5.75, 2.982, 21.539], [5.298, 9.378, 18.962], [3.75, 10.002, 23.316], [6.917, 10.617, 19.558], [10.494, 6.512, 21.615], [7.776, 8.189, 22.142], [2.966, 10.461, 17.82], [3.455, 2.636, 17.436], [4.795, 8.857, 16.428], [6.822, 5.412, 24.332], [6.523, 3.807, 19.807], [0.542, 8.111, 22.612], [5.67, 10.453, 23.298], [3.249, 9.184, 19.453], [7.002, 8.781, 20.424], [7.583, 3.277, 22.399], [6.34, 6.669, 21.556], [4.03, 2.964, 20.219], [4.346, 5.558, 19.87], [2.161, 3.074, 22.233], [1.274, 8.969, 19.833], [2.914, 1.145, 22.061], [6.235, 8.481, 23.468], [7.363, 10.356, 17.448], [10.646, 7.859, 15.702], [3.566, 10.984, 20.345], [6.555, 0.866, 21.681], [4.795, 4.697, 22.335], [5.969, 4.681, 12.809], [3.683, 7.142, 23.86], [3.09, 4.692, 21.237], [3.085, 5.111, 17.449], [9.189, 0.733, 17.476], [8.718, 9.868, 22.76], [10.062, 1.402, 22.204], [2.506, 0.916, 15.264], [9.074, 2.998, 24.438], [3.71, 7.527, 18.491], [2.01, 6.236, 21.826], [4.63, 1.888, 22.885], [0.599, 4.912, 18.226], [0.165, 9.691, 16.809], [8.352, 1.526, 23.319], [0.796, 4.122, 16.358], [10.411, 9.953, 21.423], [8.476, 4.653, 23.533], [8.265, 1.684, 19.051], [1.131, 1.262, 20.317], [5.56, 1.363, 18.707], [2.633, 8.269, 22.616], [1.628, 10.2, 22.364], [2.558, 1.745, 18.983], [9.482, 4.098, 15.296], [8.66, 0.473, 14.388], [2.741, 9.526, 13.704], [10.162, 8.208, 18.808], [6.865, 7.718, 15.177], [9.632, 6.156, 15.112], [6.494, 0.58, 11.918], [9.408, 2.061, 12.239], [4.457, 4.525, 10.59], [2.151, 8.388, 15.432], [4.532, 6.596, 15.338], [2.584, 8.151, 12.318], [5.696, 1.439, 15.556], [5.898, 3.331, 15.14], [4.674, 4.077, 18.471], [7.964, 1.145, 12.807], [1.662, 10.655, 16.613], [0.955, 1.56, 17.48], [0.72, 10.015, 13.846], [6.175, 3.744, 17.201], [9.067, 7.795, 17.126], [0.105, 6.328, 19.58], [9.491, 6.691, 12.91], [5.31, 10.732, 17.052]]}, "run_times": ["melt and quench of 2 cells with the learned potential PET-MAD, 64 runs (167 atoms): 2,811 to 7,148 s each on 4 vCPUs (AMD EPYC, Intel Xeon).", "r²SCAN relaxation, 128 runs (167 atoms): 130 to 963 s each on 16 vCPUs (AMD EPYC, Intel Xeon).", "HSE06 single point, 4 runs (167 atoms): 444 to 1,041 s each on 16 vCPUs (AMD EPYC, Intel Xeon)."]}